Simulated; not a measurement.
{"formula": "C4H12Cl4N2Pt", "space_group": "Cmce", "property": "effective masses", "method": {"name": "r²SCAN+rVV10 without spin–orbit coupling or phonons, as the bare bands' conductivity masses, averaged over each edge's carriers at 300 K", "program": "The DFT code and BoltzTraP2 26.3.1"}, "notes": ["A carrier's mass is the harmonic mean over directions.", "The distance to the next band is the least at one k-point, among the states within 0.1 eV of the edge.", "Spin–orbit coupling on its heavy atoms can change the masses markedly.", "Values are capped at 50 mₑ. A heavier mass is only rough, and the interpolation's noise can make it far too light.", "Coordinates of k are in the reciprocal axes of the conventional cell.", "The remaining notes are on the crystal's structure and ground state.", "In a crystal of molecules, the gap in r²SCAN+rVV10 was typically 35 to 45% narrower than by G₀W₀ in our tests.", "With spin–orbit coupling a gap in r²SCAN+rVV10 is usually too narrow, so it needn't be nearer the real one than the gap without."], "caution": "Some of these results are doubtful; see the notes after them.", "structure": {"cell": {"a": 12.005, "b": 8.531, "c": 10.134}, "sites": [["N", "8f", 0, 0.1175, 0.4001], ["H", "8f", 0, 0.0528, 0.3138], ["H", "8f", 0, 0.2341, 0.3732], ["H", "16g", 0.1046, 0.1659, 0.5604], ["H", "16g", 0.1749, 0.1062, 0.4146], ["Pt", "4a", 0, 0, 0], ["C", "16g", 0.1031, 0.0842, 0.4774], ["Cl", "16g", 0.1347, 0.0484, 0.8429]], "relaxed_in": "r²SCAN+rVV10", "starting_structure": "a measured one from the Crystallography Open Database"}, "values": {"electron_mass_mₑ": 0.89, "electron_masses_by_direction_mₑ": {"along a": 0.51, "along c": 0.71, "along b": "over 50"}, "electron_density_of_states_mass_mₑ": 2.6, "effective_density_of_conduction_states_at_300_K_per_cm3": 1.1e+20, "conduction_bottom_at": "zone-boundary point k = (1, 0, 0)", "distance_to_the_next_conduction_band_eV": 0.73, "hole_mass_mₑ": 11, "hole_masses_by_direction_mₑ": {"along a": 6.7, "along c": 8.3, "along b": "over 50"}, "hole_density_of_states_mass_mₑ": 14, "effective_density_of_valence_states_at_300_K_per_cm3": 1.3e+21, "valence_top_at": "Γ", "distance_to_the_next_valence_band_eV": 0.0}, "ground_state": {"method": "r²SCAN+rVV10", "program": "dft", "energy_above_hull_meV_per_atom": 103, "magnetic_order": "none"}, "notes_on_the_results": {"notes": ["Electrons, whose edge lies at the zone-boundary point k = (1, 0, 0): 0.51 mₑ along a, 0.71 along c and 210 along b, with a harmonic mean of 0.89. Their density-of-states mass, with all bands and valleys, is 2.63 mₑ. At the edge's own wavevector, the next band lies 0.96 eV higher. Among the states within 0.1 eV of the edge, that vertical distance falls to about 0.73 eV.", "Holes, whose edge lies at Γ: 6.67 mₑ along a, 8.35 along c and 76 along b, with a harmonic mean of 10.6. Their density-of-states mass, with all bands and valleys, is 13.7 mₑ. At the edge's own wavevector, the next band lies 0.07 eV lower. Among the states within 0.1 eV of the edge, that vertical distance falls to zero.", "A check of the slopes at some points suggests that the interpolation makes the holes about 14% too heavy."], "on_the_method": {"known_error": "We have no test on crystals of molecules or on bands as narrow as its holes', whose masses depend strongly on the functional, and whose real carriers often hop as small polarons."}}, "run_times": {"this_property": ["r²SCAN+rVV10 single point with band energies, 6 runs (46 atoms, 3×3×3 k-mesh): from 5 s (bands at 1 k-point) to 31 s (bands at 320 k-points) on 16 vCPUs (AMD EPYC), summing to 2.0 min.", "BoltzTraP2, band interpolation and Boltzmann transport (46 atoms, 8 bands, 410 irreducible k-points): 3 s on 4 vCPUs (AMD EPYC).", "Together these used 32 vCPU-minutes."]}}